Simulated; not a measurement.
{"formula": "NaSc(HPO4)2", "space_group": "Cc", "property": "Bader charges", "method": {"name": "r²SCAN, with Bader's analysis of the density", "program": "our DFT code", "known_error": "In our tests on over 100 crystals, our DFT code's and VASP's mean charges of an element differed by 0.01 e in the median, and by about 0.3 e at most, in perchlorates, where our DFT code's match a calculation with all the electrons."}, "notes": ["Sites are numbered by element in the order of the structure's list, and are given only where an element's atoms differ by 0.05 e or more.", "A Bader charge is not an oxidation state: in a salt it's usually smaller, and in an alloy it also counts how the atoms share the space.", "Our own script averages the atoms' charges, and gives any maximum of the density on a bond between two like atoms of a non-metal or metalloid to those atoms.", "The remaining notes are on the crystal's structure and ground state.", "The gap in r²SCAN is typically 20 to 30% too narrow, by our tests."], "structure": {"cell": {"a": 10.41, "b": 16.367, "c": 9.067, "beta": 122.83}, "sites": [["Na", "4a", 0, 0.1726, 0], ["Na", "4a", 0.0625, 0.311, 0.5822], ["Sc", "4a", 0.4321, 0.1118, 0.3296], ["Sc", "4a", 0.4593, 0.3645, 0.8644], ["H", "4a", 0.2472, 0.0615, 0.9674], ["H", "4a", 0.2437, 0.384, 0.1572], ["H", "4a", 0.3259, 0.4915, 0.4528], ["H", "4a", 0.3732, 0.0783, 0.7653], ["P", "4a", 0.1182, 0.0018, 0.7166], ["P", "4a", 0.139, 0.4838, 0.6911], ["P", "4a", 0.2646, 0.2749, 0.0404], ["P", "4a", 0.3352, 0.1904, 0.6165], ["O", "4a", 0.0022, 0.0411, 0.5411], ["O", "4a", 0.0504, 0.0766, 0.2363], ["O", "4a", 0.0979, 0.4543, 0.0461], ["O", "4a", 0.0972, 0.2939, 0.9], ["O", "4a", 0.1462, 0.0663, 0.8612], ["O", "4a", 0.1656, 0.1915, 0.5489], ["O", "4a", 0.2292, 0.4646, 0.3658], ["O", "4a", 0.2449, 0.4163, 0.702], ["O", "4a", 0.2724, 0.0144, 0.2377], ["O", "4a", 0.2815, 0.1898, 0.1179], ["O", "4a", 0.3154, 0.6626, 0.6978], ["O", "4a", 0.3676, 0.2859, 0.9711], ["O", "4a", 0.362, 0.1594, 0.478], ["O", "4a", 0.4089, 0.2739, 0.68], ["O", "4a", 0.4204, 0.1328, 0.7847], ["O", "4a", 0.4959, 0.0559, 0.1678]], "relaxed_in": "r²SCAN", "starting_structure": "a measured one from the Crystallography Open Database"}, "values": {"mean_charges_e": {"Na": 0.91, "Sc": 2.22, "H": 0.65, "P": 3.89, "O": -1.53}, "charges_of_unlike_sites_e": {"O1": -1.54, "O2": -1.55, "O3": -1.53, "O4": -1.57, "O5": -1.43, "O6": -1.55, "O7": -1.45, "O8": -1.55, "O9": -1.54, "O10": -1.56, "O11": -1.47, "O12": -1.56, "O13": -1.54, "O14": -1.56, "O15": -1.46, "O16": -1.56}, "mean_basin_volumes_Å3": {"Na": 9.1, "Sc": 8.3, "H": 1.7, "P": 2.8, "O": 16.7}}, "ground_state": {"method": "r²SCAN", "program": "our DFT code", "energy_above_hull_meV_per_atom": 0, "magnetic_order": "none"}, "run_times": {"this_property": ["Our DFT code, r²SCAN single point with Bader charges (56 atoms, 4×4×4 k-mesh): 56 s on 16 vCPUs (AMD EPYC)."]}}